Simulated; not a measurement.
{"formula": "LiPbNpO5", "space_group": "C2/c", "property": "Bader charges", "method": {"name": "r²SCAN, with Bader's analysis of the density", "program": "our DFT code", "known_error": "In our tests on over 100 crystals, our DFT code's and VASP's mean charges of an element differed by 0.01 e in the median, and by about 0.3 e at most, in perchlorates, where our DFT code's match a calculation with all the electrons."}, "notes": ["Sites are numbered by element in the order of the structure's list, and are given only where an element's atoms differ by 0.05 e or more.", "A Bader charge is not an oxidation state: in a salt it's usually smaller, and in an alloy it also counts how the atoms share the space.", "Our own script averages the atoms' charges, and gives any maximum of the density on a bond between two like atoms of a non-metal or metalloid to those atoms.", "The values leave out spin–orbit coupling.", "The remaining notes are on the crystal's structure and ground state.", "Where empty 5f levels set the gap, that in r²SCAN can be far narrower than a hybrid functional's, and we haven't tested it against measurement.", "With spin–orbit coupling a gap in r²SCAN is usually too narrow, so it needn't be nearer the real one than the gap without."], "values": {"mean_charges_e": {"Li": 0.91, "Pb": 1.49, "Np": 2.93, "O": -1.06}, "charges_of_unlike_sites_e": {"O1": -1.12, "O2": -1.0, "O3": -1.1}, "mean_basin_volumes_Å3": {"Li": 3.3, "Pb": 23.7, "Np": 13.2, "O": 16.5}}, "structure": {"cell": {"a": 7.083, "b": 9.531, "c": 8.07, "beta": 115.49}, "sites": [["Li", "4e", 0, 0.0561, 0.25], ["Pb", "4e", 0, 0.4322, 0.25], ["Np", "4c", 0.25, 0.25, 0], ["O", "4e", 0, 0.6747, 0.25], ["O", "8f", 0.0556, 0.1919, 0.0877], ["O", "8f", 0.2471, 0.4439, 0.0957]], "relaxed_in": "r²SCAN", "starting_structure": "a calculated one from the Alexandria database"}, "ground_state": {"method": "r²SCAN", "program": "our DFT code", "energy_above_hull_meV_per_atom": 77, "magnetic_order": "none"}, "run_times": {"this_property": ["Our DFT code, r²SCAN single point with Bader charges (16 atoms, 160 k-points): 11 s on 16 vCPUs (Intel Xeon)."]}}